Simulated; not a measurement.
{"molecule": "GeFCl", "what": "The cross section and rate for the ionisation of chlorofluorogermylene by electrons, with its polarisability, in the gas", "formula": "ClFGe", "about": "Each species is calculated as one molecule in vacuum, in its lowest form found. Molecules are chosen to fill series, and some have never been made.", "series": ["The ions of MFCl, in the gas", "The ions of GeClX, in the gas", "The ions of GeFX, in the gas", "The ions of GeHₙFCl, in the gas", "The ions of GeFₙCl, in the gas", "The ions of GeF₂₋ₙClₙ, in the gas", "The ions of GeFClₙ, in the gas"], "method": {"structure": "The lowest form found of the neutral, a singlet, from starts that the learned potential OrbMol-v2 proposed. It was relaxed in ωB97X-D3(BJ), in PySCF.", "cross_section": "The binary-encounter-Bethe (BEB) model of Kim and Rudd (Phys. Rev. A 50, 3954), a formula with no fitted constant, on the binding and kinetic energies of Hartree–Fock orbitals from PySCF 2.15.1. Those are in def2-TZVP. The level with the largest share (94%) of the orbital that ωB97X-D3(BJ)'s ion lacks is moved to ωB97M-V's vertical ionisation energy, as is any that lies above that, and the others keep Hartree–Fock's energies, which are often too deep. The rates depend strongly on those levels, so they're rougher than the peak. It's the total over all the ions that a collision gives, but leaves out excitation followed by autoionisation. Orbitals of like energies are listed together. Atoms beyond Ne have that basis uncontracted, and SBKJC core potentials, after Huo and Kim (Chem. Phys. Lett. 319, 576). Ionisation from those cores is left out.", "on_G₀W₀'s_levels": "The same sum, on ωB97X-D3(BJ)'s orbitals in that basis, with their binding energies from PySCF's G₀W₀ (density-fitted, by analytic continuation), and with no level moved. Each estimates a band of the photoelectron spectrum, without spin–orbit coupling, though beyond about 20 eV a real band often breaks up into satellites. Levels that DFT puts deeper than 40 eV only keep DFT's energies, and are marked so. A level's make-up is Löwdin's, in the free atoms' orbitals.", "dipole_and_polarisability": "ωB97M-V without its VV10 term, in PySCF, with all electrons in x2c-TZVPPall and diffuse functions. The polarisability is the electronic part alone, from the dipole in small static fields."}, "checks_against_measurements": ["On 13 measured peak cross sections of main-group molecules (etchants, CO2 and halides of Si, Ga, Ge and Sn), BEB on Hartree–Fock's levels is off by a mean of 1.54 Å² (20.6%), and it misses the limits that were set beforehand (20% in values, 50% in their differences, and 85% of those with the right sign). Its mean signed error is -9.8%, and its largest is 3.71 Å². Its differences between related molecules are 38% off, and 10 of the 11 that are clearly not zero have the right sign. On those 13, BEB on G₀W₀'s levels is off by 22.7%, and misses the limits too. On 7 more (alcohols, oxides of nitrogen and C2H2), which are too few to judge, the two are off by 12.5% and 20.6%, or 16.1% and 19.5% with a rough value for SiMe4.", "The rates, and the cross sections away from the peak, aren't checked.", "On 240 measured photoelectron bands up to 20 eV, of 50 small closed-shell molecules with no metal (matched in order), G₀W₀ is off by a mean of 0.24 eV (1.6%) and at most 1.0 eV, which passes the limit of 3% that was set beforehand. On 58 measured first bands of closed shells, many with heavy atoms, G₀W₀ is off by a mean of 0.15 eV (1.3%) and at most 0.5 eV, which passes the limit of 3% that was set beforehand. Radicals' aren't checked.", "On 16 measured polarisabilities (of hydrides, halides, three metallocenes and OsO4), ωB97M-V is off by a mean of 0.31 Å³ (3.6%), which passes the limit of 6% that was set beforehand, as do its trends. It had no case like this one, so this counts as unchecked."], "vertical_ionisation_energy_eV": {"ωB97M-V": 11.0, "PBE0-D3(BJ)": 10.9, "r²SCAN-D4": 10.86, "B2GP-PLYP-D3(BJ)": 10.99, "CCSD(T)": 11.09}, "Hartree–Fock_orbitals_[binding_eV,kinetic_eV,electrons]": [[11.1, 23.0, 2, "moved to the ionisation energy"], [12.8, 23.6, 4], [15.7, 38.2, 2], [17.2, 78.2, 4], [20.1, 52.2, 2], [29.6, 14.2, 2], [42.1, 103.2, 2], [714.7, 1013.4, 2]], "BEB_cross_section_Å²": {"12 eV": 0.125, "15 eV": 0.874, "20 eV": 2.41, "30 eV": 4.67, "50 eV": 6.53, "70 eV": 6.95, "100 eV": 6.79, "200 eV": 5.44, "500 eV": 3.23, "1000 eV": 1.97}, "its_peak": {"eV": 76, "Å²": 6.96}, "BEB_rate_coefficient_for_Maxwellian_electrons_m³_per_s": {"kT = 2 eV": {"value": 1.2e-16, "with_the_methods'_highest_and_lowest_ionisation_energies": [1.1e-16, 1.3e-16]}, "kT = 3 eV": {"value": 1.1e-15, "with_the_methods'_highest_and_lowest_ionisation_energies": [1.1e-15, 1.2e-15]}, "kT = 5 eV": {"value": 8.4e-15, "with_the_methods'_highest_and_lowest_ionisation_energies": [8.3e-15, 8.5e-15]}, "kT = 10 eV": {"value": 4.6e-14, "with_the_methods'_highest_and_lowest_ionisation_energies": [4.6e-14, 4.7e-14]}}, "on_G₀W₀'s_levels": {"G₀W₀_levels_[binding_eV,kinetic_eV,electrons,make-up]": [[11.1, 27.7, 2, "36% Cl 3p, 31% Ge 4s"], [12.1, 28.4, 2, "88% Cl 3p"], [12.2, 24.1, 2, "91% Cl 3p"], [14.6, 57.3, 2, "58% F 2p, 23% Cl 3p"], [15.0, 77.0, 2, "91% F 2p"], [15.2, 64.7, 2, "70% F 2p"], [18.2, 40.9, 2, "40% F 2p, 38% Ge 4s"], [25.0, 14.4, 2, "84% Cl 3s"], [36.0, 103.3, 2, "89% F 2s"], [673.2, 1012.9, 2, "100% F 1s", "DFT's"]], "BEB_cross_section_Å²": {"12 eV": 0.106, "15 eV": 0.986, "20 eV": 2.76, "30 eV": 5.23, "50 eV": 7.23, "70 eV": 7.67, "100 eV": 7.49, "200 eV": 5.99, "500 eV": 3.55, "1000 eV": 2.16}, "its_peak": {"eV": 75, "Å²": 7.68}, "BEB_rate_coefficient_for_Maxwellian_electrons_m³_per_s": {"kT = 2 eV": 1.4e-16, "kT = 3 eV": 1.3e-15, "kT = 5 eV": 9.5e-15, "kT = 10 eV": 5.2e-14}, "agreement": "Its first level, at 11.06 eV, is 1% above ωB97M-V's vertical ionisation energy. Its peak is 10% above that on Hartree–Fock's levels, and its rate at kT = 3 eV is 14% above theirs."}, "in_ωB97M-V": {"dipole_moment_D": 2.48, "mean_polarisability_Å³": 6.7}, "atoms_in_ωB97X-D3(BJ)_Å": "Ge 0.000 0.000 0.000; F -1.576 -0.727 0.223; Cl 0.845 -1.503 -1.321", "run_times": ["ωB97X-D3(BJ) relaxations of a neutral species, with its vibrations, and its single points in four functionals and with spin–orbit coupling, and its ions at that structure, its Hartree–Fock orbitals and its dipole in small fields, in PySCF (3 atoms): 223 s on 4 vCPUs (AMD EPYC).", "ωB97X-D3(BJ) single points of a neutral and its cation, with the neutral's Hartree–Fock orbitals and G0W0 levels, in PySCF (3 atoms): 25 s on 4 vCPUs (Intel Xeon)."]}